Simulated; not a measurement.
{"formula": "CuAl2", "space_group": "I4/mcm", "property": "dilute substitutional solute", "of": {"solute": "Ir"}, "method": {"name": "r²SCAN supercell, relaxed in a fixed cell and corrected for its strain", "program": "dft", "known_error": "In pure non-magnetic metals, plain r²SCAN missed 22 measured heats of solution by 0.13 eV on average and up to 0.5, 32 changes of volume by 0.6 Å³ and up to 3.8, with transition metals' the worst, and 18 bindings with a vacancy by 0.07 eV and up to 0.2, and all three heats at saturation were 0.3 to 0.7 eV too high; no compound was checked."}, "notes": ["One atom of Ir took the place of one of Cu or Al in a supercell of 48 atoms that repeats every 9.6 Å, and the atoms were relaxed in the fixed cell. Each of two unlike sites was calculated.", "No site between the atoms was calculated. Each relaxation kept its starting symmetry, so a lower form with less would have been missed. Zero-point motion and the entropy of vibrations are left out.", "In a compound the vacancy that binds most strongly may be a rare one, and the commonest may bind much less, or be repelled.", "The remaining notes are on the crystal's structure and ground state.", "A real form can lie above another if it is made at high pressure or temperature. DFT can also misrank two forms, as r²SCAN puts rutile above anatase, and hcp Co above bcc."], "structure": {"cell": {"a": 5.997, "c": 4.805}, "sites": [["Cu", "4a", 0, 0, 0.25], ["Al", "8h", 0.1594, 0.6594, 0]], "relaxed_in": "r²SCAN", "starting_structure": "a measured one from the Crystallography Open Database"}, "values": {"replaces": "Cu", "heat_of_solution_from_its_element_eV": -2.07, "chemical_potential_of_the_replaced_atom_for_that_heat_from_its_element_eV": -0.48, "heat_of_solution_at_saturation_eV": 0.95, "change_of_volume_Å3_per_solute_atom": 4.5, "strongest_binding_with_a_neighbouring_vacancy_eV": 0.11, "that_vacancy_is_of": "Cu"}, "ground_state": {"method": "r²SCAN", "program": "dft", "energy_above_hull_meV_per_atom": 52, "magnetic_order": "none"}, "notes_on_the_results": {"notes": ["Its heat of solution on Cu is −2.07 eV, counted from fcc Ir (space group Fm-3m), so dissolving it gives off heat. That is for the growth of the host that favours the solute most, with a chemical potential, counted from the element at 0 K, of −0.48 eV for Cu, in equilibrium with elemental Al. It would be −0.33 eV on Al, in the growth that favours each. At saturation the heat on Cu is 0.95 eV, with chemical potentials, counted from the elements at 0 K, of −3.02 eV for Ir and −0.48 eV for Cu, in equilibrium with solid Cu₂Al₃ from the Materials Project and solid Ir₂Al₉ from the Materials Project. The higher that is, the less dissolves.", "Relaxing moves the nearest atoms: 2 Cu by 0.10 Å outwards on average; 8 Al by 0.01 Å inwards on average. By the cell's stress and the host's bulk modulus, each atom of Ir would swell the crystal by 4.5 Å³, or 31% of a mean atom's volume. The Ir has next to no moment.", "Its binding energy with a vacancy of Cu at 2.40 Å is 0.11 eV, so they attract. There the Ir moves 0.07 Å towards the empty site. With other neighbours it is −0.23 eV for Al at 2.56 Å. Each is counted from the solute and the vacancy in cells of their own, with every cell corrected for its strain.", "The remaining notes are on the crystal's structure and ground state.", "The crystal lies 52 meV per atom above another structure of this formula, one from the Materials Project in space group Fm-3m."]}, "run_times": {"this_property": ["Choice of a supercell: 2 s on 16 vCPUs (Intel Xeon).", "r²SCAN single point, 3 runs (6 atoms, 12×12×12 k-mesh): 9 to 13 s each on 4 vCPUs, summing to 32 s.", "r²SCAN single point, 12 runs: from 21 s (48 atoms, 3×3×3 k-mesh, spin-polarised) to 2.7 min (47 atoms, 6×6×6 k-mesh) on 16 vCPUs (AMD EPYC), summing to 11 min.", "r²SCAN relaxation in a fixed cell, 12 runs (3×3×3 k-mesh): from 16 s (47 atoms, 5 steps) to 49 s (48 atoms, 5 steps) on 16 vCPUs, summing to 5.2 min.", "Together these used 4.3 vCPU-hours.", "Its runs, timed or not, include those on the perfect crystal, but not any shared ones behind its elements' energies and its competing phases."]}}